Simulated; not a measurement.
{"material": "amorphous SiO₂/largely crystalline HfO₂ with an oxide layer of 75% Lu and 25% Gd", "family": "dipole layers between amorphous silica and largely crystalline hafnia", "design": {"dopant": "Lu", "codopant": "Gd", "share": 25}, "added_cations_1e14_per_cm2": {"Gd": 1.81, "Lu": 5.44}, "method": "Learned potentials made this structure. NEP89 quenched the two films, and PET-MAD relaxed them, and then, with every mass set to 25 u, melted the middle of the stack at 5000 K, held it at 3200 K for 4.5 ps, cooled it to 1400 K in 9 ps and then to 100 K, and relaxed it. r²SCAN in VASP at 420 eV (PAW, Γ point, dipole correction) then relaxed it for up to 12 steps, towards 0.12 eV/Å. Atoms tagged 0 stayed where the potentials put them, and those tagged 2 moved as one body. A threshold shift is the vacuum step of a blank, which is the same stack with a layer of HfO₂, less this stack's. The learned potential is poor for open 4f shells, so it melted Y in place of Gd, and only the DFT relaxation tells the two apart. There Gd is trivalent, with its 4f electrons held in the core, so their levels are left out of the gap. Our DFT code has no PAW file of Eu, Gd or Yb with 4f in the core, so VASP calculated these cells. The undoped ones are our DFT code's.", "check_against_measurements": "This method missed its check: for six elements, differences between mean shifts were 0.32 V off, where 0.25 was allowed and predicting no change gives 0.44. That supports a large change's direction, and not its size. The other quantities are unchecked. Measured with Gd alone, in other stacks: about −0.35 V from a cap of unknown dose, though +0.11 V without the gate's silicon overlayer (Caraveo-Frescas et al., Applied Physics Letters, 2012). No measured shift was compared for Lu.", "limits": "There is no silicon channel, gate metal or fixed charge, and the layer was put at the interface by hand. The potentials have no explicit long-range electrostatics. PET-MAD's energies favour large dipoles more than r²SCAN's do, so it probably exaggerates differences between layers. The slab's free faces can set its gap. The melt's height is fixed by an assumed volume for each oxide, which the added thickness mostly repeats.", "note": "This is one small glass. Its step scatters from glass to glass by 0.6 to 1.2 V, depending on the layer, so only the mean of many is a prediction. A state's shares are of its weight inside VASP's PAW spheres, and another division would give other shares.", "zero_of_the_shifts": "The blank only adds HfO₂ to HfO₂, which should shift nothing, yet its vacuum step lies 0.26 ± 0.05 V from that of the stack with no layer, for an unknown cause. So the zero of these shifts is unsure by about that much, and those from the blank were mostly more negative than the measured ones.", "threshold_shift_of_all_cells_V": {"mean": -0.373, "standard_error": 0.072, "cells": 128, "mean_from_the_stack_with_no_layer": -0.108}, "r2SCAN": {"vacuum_step_hafnia_less_silica_eV": 0.085, "slab_gap_eV": 3.874, "highest_filled_state_shares": {"Si": 0.0, "O": 0.95, "Hf": 0.05, "Gd": 0.0, "Lu": 0.0}, "lowest_empty_state_shares": {"Si": 0.34, "O": 0.44, "Hf": 0.01, "Gd": 0.02, "Lu": 0.18}, "threshold_shift_V": -0.706, "largest_force_left_eV_per_angstrom": 0.341, "dopants": {"Gd": {"effective_coordination_number": 5.54, "oxygen_bond_angstrom": 2.335, "share_of_its_oxygens_on_Si": 0.25, "share_of_its_oxygens_on_Hf": 0.83}, "Lu": {"effective_coordination_number": 4.72, "oxygen_bond_angstrom": 2.164, "share_of_its_oxygens_on_Si": 0.62, "share_of_its_oxygens_on_Hf": 0.42}}, "Si_O_Si_bridges": 39, "oxygens_on_one_Si": 19, "O_O_bonds": 0}, "structure_from_the_learned_potentials": {"cell_angstrom": [10.5, 10.5, 29.0], "elements": "Si O O Si Si O O O O Si O O O Si O Si O Si O O O O Si O Si Si Si Si O O Si O O O Si Si Si Si O O O O Si O O O Si O O O O O O O O Si O O O O O O O O O Si O Si O Si O Si O O O Hf O O Hf O Hf Hf Hf O O Hf Hf O Hf O O O Hf O Hf O O O O O Hf Hf O O Hf O Hf O O O O O O Hf Hf O O Hf O O O O O Hf O Hf O O O Hf O Hf O O O Hf Hf O O Hf O O O O O O O Gd O Lu O Lu O O Lu O O Gd Lu O Lu Lu O O", "tags": "01111010111010101101110001110011001101001000010100111111110111100010000121221121212121122221121111212221221111211112212212112222221221121211212111111111111111111111", "positions_angstrom": [[6.169, 8.598, 8.387], [2.21, 3.798, 12.068], [9.87, 2.969, 9.93], [9.665, 9.961, 10.802], [8.008, 0.624, 12.808], [3.147, 6.063, 6.628], [1.163, 5.438, 13.902], [7.966, 6.501, 5.885], [3.343, 6.584, 10.928], [6.617, 6.929, 11.822], [8.49, 9.792, 11.944], [3.481, 0.656, 8.048], [6.429, 0.822, 12.454], [1.668, 5.991, 7.318], [5.365, 7.953, 12.072], [1.436, 3.488, 6.019], [3.771, 1.132, 12.417], [1.092, 3.951, 13.17], [7.749, 8.847, 8.579], [1.963, 7.312, 15.704], [5.065, 0.992, 10.117], [4.168, 5.282, 8.969], [9.06, 3.06, 6.365], [9.16, 4.525, 7.009], [2.323, 1.757, 8.235], [9.195, 3.205, 11.399], [6.612, 4.12, 12.17], [3.61, 6.742, 9.282], [2.502, 4.258, 5.006], [5.231, 5.897, 5.228], [8.61, 7.703, 9.377], [8.864, 1.857, 12.215], [0.892, 1.212, 8.757], [1.892, 6.64, 8.798], [3.721, 7.855, 11.918], [7.541, 7.612, 17.055], [6.396, 6.218, 6.372], [2.362, 6.423, 14.391], [6.425, 4.864, 7.309], [9.197, 1.808, 7.398], [8.191, 0.194, 14.309], [5.918, 7.503, 7.228], [6.14, 3.351, 6.732], [2.119, 2.193, 6.683], [5.834, 2.175, 7.802], [2.849, 2.571, 9.536], [3.899, 4.96, 5.655], [3.135, 9.17, 11.277], [10.445, 3.09, 5.424], [4.702, 3.563, 5.983], [2.973, 7.459, 13.306], [8.694, 6.326, 16.751], [7.805, 3.948, 11.074], [10.075, 4.122, 12.44], [5.821, 5.475, 11.714], [5.182, 1.433, 11.692], [5.384, 3.078, 11.682], [9.112, 0.499, 9.65], [7.493, 2.953, 5.85], [7.194, 4.074, 13.63], [4.762, 7.975, 9.238], [9.799, 8.464, 10.154], [6.688, 6.54, 18.034], [9.209, 6.753, 8.216], [0.376, 6.528, 6.398], [5.028, 0.92, 8.466], [0.514, 0.017, 11.428], [9.854, 1.72, 8.88], [5.696, 10.062, 7.966], [9.309, 6.097, 6.768], [1.32, 4.409, 7.379], [3.89, 4.162, 15.793], [7.355, 10.229, 22.176], [7.61, 6.922, 13.076], [2.101, 2.494, 23.942], [5.605, 3.865, 22.467], [5.63, 1.08, 20.292], [2.088, 8.823, 20.261], [3.857, 6.449, 23.569], [2.044, 3.626, 20.367], [2.105, 3.864, 22.469], [3.79, 7.529, 19.855], [9.104, 9.115, 22.469], [8.983, 6.358, 19.589], [5.608, 5.303, 23.993], [7.242, 7.426, 19.934], [9.19, 4.781, 18.25], [7.353, 7.703, 21.985], [0.357, 6.45, 23.569], [0.352, 7.702, 21.985], [9.105, 7.745, 23.942], [5.597, 8.868, 20.346], [0.027, 7.483, 16.505], [5.607, 0.054, 23.992], [0.769, 2.707, 16.387], [4.085, 8.808, 18.229], [0.516, 6.189, 18.021], [5.183, 4.644, 16.61], [2.102, 7.744, 23.944], [9.119, 1.117, 20.105], [2.104, 9.114, 22.471], [7.357, 6.45, 23.569], [3.85, 7.702, 21.986], [5.519, 6.302, 20.177], [0.355, 1.201, 23.567], [0.355, 10.228, 22.179], [0.312, 2.213, 19.851], [0.989, 2.826, 14.306], [2.042, 6.327, 20.113], [7.39, 3.849, 18.368], [0.351, 2.452, 21.983], [1.877, 1.014, 16.101], [7.242, 8.778, 18.326], [5.64, 10.275, 18.79], [5.544, 4.873, 18.595], [9.105, 0.053, 23.993], [3.848, 2.452, 21.983], [7.4, 2.312, 19.846], [0.357, 4.979, 22.18], [2.106, 0.052, 23.993], [3.844, 3.694, 18.634], [5.602, 2.495, 23.938], [9.162, 3.659, 20.213], [2.186, 4.885, 18.696], [2.108, 5.302, 23.994], [3.855, 1.201, 23.567], [9.102, 2.495, 23.938], [3.855, 4.978, 22.179], [5.603, 7.744, 23.941], [9.105, 3.866, 22.467], [2.368, 4.062, 16.57], [7.356, 1.201, 23.566], [3.854, 10.228, 22.179], [0.093, 1.24, 17.9], [7.246, 0.916, 18.298], [5.604, 9.116, 22.468], [3.852, 2.177, 19.906], [7.35, 2.454, 21.982], [5.688, 3.59, 20.315], [0.386, 7.592, 19.824], [9.106, 5.304, 23.993], [9.159, 8.817, 20.272], [7.356, 4.981, 22.177], [0.46, 8.806, 18.073], [8.822, 8.74, 16.543], [2.06, 1.136, 19.799], [3.662, 5.555, 14.852], [2.22, 10.368, 17.989], [4.125, 2.797, 15.016], [3.695, 4.23, 10.692], [3.742, 6.248, 18.191], [4.337, 7.747, 16.334], [9.629, 3.971, 16.183], [9.819, 7.285, 14.617], [2.399, 0.496, 10.882], [6.538, 7.842, 15.779], [7.489, 7.096, 10.419], [8.832, 5.233, 14.524], [9.07, 10.22, 18.449], [0.481, 3.664, 18.343], [8.147, 8.59, 14.393], [3.42, 0.888, 14.72], [4.021, 9.623, 15.587], [4.134, 0.962, 18.233]]}, "structure_after_r2SCAN": {"cell_angstrom": [10.5, 10.5, 29.0], "elements": "Si O O Si Si O O O O Si O O O Si O Si O Si O O O O Si O Si Si Si Si O O Si O O O Si Si Si Si O O O O Si O O O Si O O O O O O O O Si O O O O O O O O O Si O Si O Si O Si O O O Hf O O Hf O Hf Hf Hf O O Hf Hf O Hf O O O Hf O Hf O O O O O Hf Hf O O Hf O Hf O O O O O O Hf Hf O O Hf O O O O O Hf O Hf O O O Hf O Hf O O O Hf Hf O O Hf O O O O O O O Gd O Lu O Lu O O Lu O O Gd Lu O Lu Lu O O", "tags": "01111010111010101101110001110011001101001000010100111111110111100010000121221121212121122221121111212221221111211112212212112222221221121211212111111111111111111111", "positions_angstrom": [[6.169, 8.598, 8.387], [2.09, 3.593, 11.89], [9.859, 3.026, 9.844], [9.714, 9.974, 10.808], [8.139, 0.807, 12.804], [3.147, 6.063, 6.628], [1.488, 5.651, 13.495], [7.966, 6.501, 5.885], [3.323, 6.719, 10.916], [6.592, 7.012, 11.766], [8.573, 9.895, 11.998], [3.481, 0.656, 8.048], [6.582, 1.019, 12.378], [1.668, 5.991, 7.318], [5.395, 8.11, 11.907], [1.436, 3.488, 6.019], [3.924, 1.142, 12.485], [1.069, 4.152, 12.979], [7.749, 8.847, 8.579], [1.98, 7.493, 15.508], [5.108, 1.037, 10.107], [4.145, 5.299, 8.991], [9.06, 3.06, 6.365], [9.16, 4.525, 7.009], [2.323, 1.757, 8.235], [9.208, 3.349, 11.309], [6.583, 4.193, 12.083], [3.599, 6.771, 9.274], [2.502, 4.258, 5.006], [5.231, 5.897, 5.228], [8.62, 7.713, 9.371], [9.031, 2.003, 12.189], [0.892, 1.212, 8.757], [1.892, 6.64, 8.798], [3.748, 8.103, 11.744], [7.678, 7.872, 16.842], [6.396, 6.218, 6.372], [2.494, 6.722, 14.174], [6.425, 4.864, 7.309], [9.197, 1.808, 7.398], [8.282, 0.369, 14.301], [5.918, 7.503, 7.228], [6.14, 3.351, 6.732], [2.119, 2.193, 6.683], [5.834, 2.175, 7.802], [2.882, 2.612, 9.5], [3.899, 4.96, 5.655], [3.196, 9.4, 11.02], [10.445, 3.09, 5.424], [4.702, 3.563, 5.983], [3.031, 7.88, 13.178], [8.764, 6.536, 16.661], [7.755, 3.966, 10.971], [10.071, 4.394, 12.23], [5.792, 5.56, 11.664], [5.264, 1.503, 11.657], [5.343, 3.16, 11.61], [9.128, 0.509, 9.674], [7.493, 2.953, 5.85], [7.187, 4.132, 13.528], [4.761, 7.977, 9.208], [9.796, 8.473, 10.173], [6.634, 6.901, 17.755], [9.209, 6.753, 8.216], [0.376, 6.528, 6.398], [5.028, 0.92, 8.466], [0.571, 0.015, 11.422], [9.854, 1.72, 8.88], [5.696, 10.062, 7.966], [9.309, 6.097, 6.768], [1.32, 4.409, 7.379], [4.03, 4.492, 15.541], [7.541, 10.49, 21.915], [7.576, 7.031, 13.018], [2.288, 2.754, 23.681], [5.792, 4.126, 22.206], [5.814, 1.317, 20.035], [2.259, 9.064, 19.999], [4.043, 6.709, 23.308], [2.246, 3.855, 20.128], [2.291, 4.124, 22.208], [3.942, 7.754, 19.64], [9.291, 9.376, 22.208], [9.077, 6.627, 19.376], [5.794, 5.564, 23.732], [7.346, 7.66, 19.706], [9.382, 4.986, 18.132], [7.54, 7.964, 21.724], [0.543, 6.711, 23.308], [0.538, 7.963, 21.724], [9.291, 8.005, 23.682], [5.803, 9.116, 20.11], [0.124, 7.626, 16.329], [5.793, 0.314, 23.731], [0.929, 2.936, 16.225], [4.296, 9.019, 18.07], [0.632, 6.368, 17.858], [5.348, 4.904, 16.368], [2.288, 8.004, 23.684], [9.302, 1.379, 19.835], [2.29, 9.375, 22.21], [7.543, 6.71, 23.308], [4.036, 7.963, 21.725], [5.674, 6.516, 19.957], [0.542, 1.461, 23.306], [0.541, 10.488, 21.918], [0.525, 2.423, 19.629], [0.766, 3.2, 14.219], [2.21, 6.567, 19.883], [7.528, 4.135, 18.179], [0.538, 2.712, 21.722], [2.151, 1.371, 15.854], [7.473, 9.031, 18.106], [5.823, 10.512, 18.55], [5.692, 5.108, 18.364], [9.291, 0.314, 23.732], [4.035, 2.712, 21.722], [7.56, 2.54, 19.602], [0.543, 5.24, 21.919], [2.292, 0.313, 23.732], [4.013, 3.929, 18.378], [5.789, 2.755, 23.677], [9.36, 3.899, 19.968], [2.353, 5.121, 18.479], [2.294, 5.562, 23.733], [4.042, 1.461, 23.306], [9.289, 2.755, 23.678], [4.042, 5.239, 21.918], [5.789, 8.005, 23.68], [9.292, 4.126, 22.206], [2.518, 4.362, 16.318], [7.542, 1.462, 23.305], [4.041, 10.488, 21.918], [0.296, 1.428, 17.65], [7.437, 1.155, 18.06], [5.791, 9.376, 22.207], [4.043, 2.42, 19.656], [7.537, 2.715, 21.721], [5.84, 3.812, 20.064], [0.546, 7.844, 19.602], [9.293, 5.564, 23.732], [9.387, 9.098, 20.034], [7.542, 5.241, 21.916], [0.598, 8.992, 17.837], [8.998, 8.932, 16.276], [2.262, 1.367, 19.533], [3.854, 5.954, 14.682], [2.426, 10.536, 17.722], [4.236, 3.192, 14.648], [3.655, 4.284, 10.706], [3.881, 6.479, 17.963], [4.604, 7.857, 16.251], [9.694, 4.162, 16.179], [9.883, 7.294, 14.447], [2.397, 0.752, 11.012], [6.712, 8.096, 15.529], [7.491, 7.092, 10.378], [8.772, 5.309, 14.535], [9.263, 10.452, 18.226], [0.707, 3.857, 18.143], [8.325, 8.725, 14.17], [3.862, 1.123, 14.77], [4.155, 9.755, 15.581], [4.349, 1.212, 17.954]]}, "run_times": ["melt and quench of 2 cells with the learned potential PET-MAD, 64 runs (164 atoms): 4,223 to 5,994 s each on 4 vCPUs (AMD EPYC).", "r²SCAN relaxation in VASP, 128 runs (164 atoms): 2,207 to 19,687 s each on 16 vCPUs (AMD EPYC, Intel Xeon).", "HSE06 single point in VASP, 4 runs (164 atoms): 1,446 to 2,193 s each on 16 vCPUs (AMD EPYC)."]}